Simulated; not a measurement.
{"formula": "LaF3", "space_group": "P6_3/mmc", "property": "point defect", "of": {"defect": "F vacancy", "site_is_one_of": [["F", "2b", 0, 0, 0.25], ["F", "4f", "1/3", "2/3", 0.58]]}, "method": {"name": "r²SCAN supercell at one k-point, searched from several starting structures in PBEsol, corrected for its size, and set against HSE06's band edges", "program": "VASP 6.6.1, with our DFT code for the band edges and the permittivity, and pydefect 0.10.1 for the correction", "known_error": "Seven anion vacancies' levels were 0.6 eV from measured ones on average; formation energies were 0.5 eV off for Schottky and Frenkel pairs, nearly all in halides, and a like calculation of neutral oxygen vacancies was 0.8 eV off."}, "notes": ["Charges from +1 to −1 were calculated, in a supercell of 64 atoms whose images lie 10.3 Å apart. There, at one mean-value k-point, away from Γ, VASP relaxed six defect structures with PBEsol, and then, with r²SCAN, the best at each charge that the defect held. A relaxation stops, often at its first step in the second functional, once it is predicted to gain under 4 meV more in the first or 8 meV in the second, and that gain is counted. One that runs out of steps may have up to 50 meV left. The size correction (after Kumagai and Oba) uses a static permittivity of 15.5 to 16.7 by axis.", "The remaining notes are on the crystal's structure and ground state.", "A real form can lie above another if it is made at high pressure or temperature. DFT can also misrank two forms, as r²SCAN puts rutile above anatase, and hcp Co above bcc.", "The gap of a halide in r²SCAN is typically 25 to 35% too narrow, by our tests."], "caution": "Some of these results are doubtful; see the notes after them.", "structure": {"cell": {"a": 4.159, "c": 7.341}, "sites": [["La", "2c", "1/3", "2/3", 0.25], ["F", "2b", 0, 0, 0.25], ["F", "4f", "1/3", "2/3", 0.58]], "relaxed_in": "r²SCAN", "starting_structure": "a calculated one from the Materials Project"}, "values": {"stable_charges": null, "transition_levels": null, "formation_energy_with_fermi_level_at_valence_band_top_eV": null, "formation_energy_with_fermi_level_in_mid_gap_eV": null}, "ground_state": {"method": "r²SCAN", "program": "our DFT code", "energy_above_hull_meV_per_atom": 19, "magnetic_order": "none"}, "notes_on_the_results": {"notes": ["The band edges are HSE06's, by our DFT code, 9.4 eV apart. Aligned by the mean electrostatic potential, HSE06's valence-band top lies 0.99 eV below r²SCAN's, and its conduction-band bottom 1.59 eV above r²SCAN's, whose gap is 6.86 eV with the supercell's settings. Unless it is said below, a deep level stays put while those edges move, so its depth changes by that edge's shift.", "The defect's levels aren't settled, since at a charge of 0 a run didn't finish or didn't settle, and at a charge of −1 the whole cell rearranged. Started from the same rearrangement, the perfect supercell falls by 0.75 eV in PBEsol, so at the search's rough settings the crystal itself isn't stable.", "The study goes on without counting those runs of the defect, so none of the numbers below is settled. That leaves no calculated state at a charge of −1, though one there may be stable. It may lie far lower, so any formation energy below may be far too high, and any charge beyond those that were calculated is a guess. Started from the distortion around one of the defect's states, the perfect supercell falls by 0.75 eV in PBEsol, and each state's energy may hold a gain of that kind. As the Fermi level rises through the gap, the defect's charge goes from +1 to 0. (+1/0) lies 7.37 eV above the valence-band top and 2.07 eV below the conduction-band bottom.", "At a charge of +1, its 4 nearest La (at first 2.42 to 2.71 Å away) move about 0.1 Å outwards, and its 7 nearest F (at first 2.50 to 2.71 Å away) move by 0.1 to 0.5 Å inwards. At a charge of 0, with one unpaired electron and 85% of the atoms' spin on four La, its 4 nearest La (at first 2.42 to 2.71 Å away) move by under 0.05 Å on average, and its 7 nearest F (at first 2.50 to 2.71 Å away) move by up to 0.1 Å outwards and 0.2 Å inwards.", "Formation energy, not settled: −2.54 eV with the Fermi level in mid-gap (−7.26 eV at the valence-band top and 0.11 eV at the conduction-band bottom), under the conditions of growth that favour the defect most, with a chemical potential, counted from the element at 0 K, of −5.99 eV for F, in equilibrium with elemental La. Under the conditions that favour it least, it costs 4.90 eV more. Where the energy is below zero, the defect would form until it had moved the Fermi level.", "At a charge of 0 the defect can capture a hole from the valence-band top, which frees 7.37 eV. Its luminescence isn't settled, since its levels aren't, so these numbers are only for information. The atoms then move, by 4.1 amu^½ Å in mass-weighted distance, and give 1.51 eV to phonons, so the emission peaks at 5.87 eV. Of that relaxation, 0.60 eV is the correction for the cell's size, mostly for the ions' polarisation beyond it. The motion and its forces are only those within the cell. By the forces that set off that motion, the phonons' mean energy is 35 meV, and so the Huang–Rhys factor is 43. That makes the band 0.54 eV wide at half its height in the cold, and 0.70 eV at 300 K. The two states' parabolas cross 5.7 eV up, which is the classical barrier to capture without light. Any error in HSE06's gap passes into these energies.", "At a charge of 0 and −1 at least one starting structure didn't settle, or rearranged the whole cell, and is left out. It didn't settle on every site, so a lower one may have been missed. Much of the conduction-band bottom lies on La, whose 4f levels r²SCAN misplaces, so the defect's levels are less sure than usual.", "These further numbers aren't settled. A state at a charge of −1 isn't counted, since the whole cell rearranged. If it is counted, then by r²SCAN's own states, at +1, 0 and −1, (+1/−1) lies 2.16 eV below the conduction-band bottom. A rearranged cell's energy may include the 0.75 eV that the perfect supercell gains too.", "The remaining notes are on the crystal's structure and ground state.", "The crystal lies 19 meV per atom above another structure of this formula, a measured one (COD 9017319) in space group P-3c1."]}, "run_times": {"this_property": ["Our DFT code, r²SCAN single point (8 atoms, 108 k-points): 5 s on 4 vCPUs (AMD EPYC).", "Our DFT code, HSE06 single point with band energies (8 atoms, 75 k-points, bands at 1 k-point): 17 s on 16 vCPUs (AMD EPYC).", "Our DFT code, r²SCAN single point with band energies (8 atoms, 196 k-points, bands at 4 k-points): 6 s on 4 vCPUs (AMD EPYC).", "Our DFT code, r²SCAN DFPT Γ-point phonons, permittivity and Born charges with their ground state (8 atoms, 108 k-points, further k-points of its own for the field's response): 25 s on 4 vCPUs (AMD EPYC).", "pydefect, finite-size charge corrections, 8 runs: 2 to 3 s each on 4 vCPUs, summing to 19 s.", "Its runs, timed or not, include those on the perfect crystal, and any on an element, but not those behind its hull of competing phases."]}}